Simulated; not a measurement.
{"formula": "Na3MoO3F3", "space_group": "R3", "property": "band gap under pressure", "method": {"name": "r²SCAN, from cells of slightly less and more volume with the shape and atoms relaxed, at 0 K", "program": "dft", "known_error": "In our tests of r²SCAN on nine mostly stiff crystals without moments, the gap's dE/d ln V was on average 1.0 eV from the measured one and its dE/dP 7 meV per GPa, though a soft crystal's error per GPa can be many times that."}, "notes": ["The remaining notes are on the crystal's structure and ground state.", "In a wide-gap oxide of Ti, V, Nb, Ta, Mo or W, the gap in r²SCAN is typically 0 to 15% below the measured edge of absorption, by our tests."], "structure": {"cell": {"a": 5.591, "c": 14.544}, "sites": [["Na", "3a", 0, 0, 0], ["Na", "3a", 0, 0, 0.2187], ["Na", "3a", 0, 0, 0.502], ["Mo", "3a", 0, 0, 0.7279], ["O", "9b", 0.029, 0.4064, 0.4448], ["F", "9b", 0.0796, 0.6916, 0.291]], "relaxed_in": "r²SCAN", "starting_structure": "a measured one from the Crystallography Open Database"}, "values": {"gap_slope_with_pressure_meV_per_GPa": 20.1, "gap_slope_with_log_volume_eV": -1.02, "least_direct_gap_slope_with_log_volume_eV": -1.06, "hydrostatic_bulk_modulus_GPa": 50.7}, "ground_state": {"method": "r²SCAN", "program": "dft", "energy_above_hull_meV_per_atom": 0, "band_gap_eV": 4.43, "magnetic_order": "none"}, "notes_on_the_results": {"notes": ["With 2% less and more volume (steps of 0.02 in ln V), and the shape and atoms relaxed, the pressure changes by +1.07 and −0.96 GPa, which is a bulk modulus of 50.7 GPa. Each 1% of volume changes a by 0.27% and c by 0.46%.", "The r²SCAN gap changes by +21 meV when squeezed and by −20 meV when stretched, so dE/d ln V is −1.02 eV and dE/dP is 20.1 meV per GPa.", "The least direct gap changes by +22 meV when squeezed and by −21 meV when stretched, so its dE/d ln V is −1.06 eV and its dE/dP is 20.8 meV per GPa."]}, "run_times": {"this_property": ["r²SCAN relaxation in a fixed cell, 5 runs (10 atoms, 7×7×7 k-mesh): from 9 s (1 step) to 20 s (6 steps) on 16 vCPUs (AMD EPYC), summing to 67 s.", "r²SCAN single point with band energies, 3 runs (10 atoms, 4×4×4 k-mesh): from 11 s (bands at 47 k-points) to 12 s (bands at 56 k-points) on 4 vCPUs (AMD EPYC), summing to 35 s.", "Together these used 20 vCPU-minutes."]}}